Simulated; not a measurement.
{"material": "amorphous Zr₅₁Ta₃₄Al₁₅ oxide", "nominal_atomic_percent": {"Al": 4.85, "O": 67.69, "Ta": 10.99, "Zr": 16.48}, "how_its_cells_were_made": "The learned potential PET-MAD-S 1.6 cooled 6 melts of about 100 atoms (starting temperature 4100 to 4400 K) at 90 to 97 K/ps, with its pressure corrected to DFT's, to 45% of their starting temperature, and then to 300 K in a few ps. VASP, in r²SCAN+rVV10 without spin, then relaxed each glass's atoms and volume at 0 K. Springs kept the hot anions from pairing. So fast a quench leaves more disorder than a real glass has, and the composition may really crystallise or unmix.", "cells": 6, "density": {"method": "The volume that VASP's r²SCAN+rVV10 gave after the learned potential's quench.", "known_error": "It was 4% from the measured density (root mean square) in 45 oxide glasses and dense films.", "g_per_cm3": 6.09}, "thermal_conductivity": {"method": "Calculated by the harmonic theory of Allen and Feldman, in r²SCAN+rVV10 without spin, by our plane-wave PAW DFT code. That relaxed each cell's atoms again at its volume, to 0.003 eV/Å, and found its force constants by perturbation theory, at 500 eV and Γ. They were interpolated to 4×4×4 wavevectors, with the long-ranged forces of the Born charges. A mode's diffusivity sums its couplings to the others by the heat flux, and we gave that sum's delta function a Gaussian's standard deviation of 1.1 to 1.2 meV, which is four spacings of the lower half of the modes. The modes have Bose–Einstein statistics, and the structure is frozen at every temperature. Anharmonicity, the long free paths of sound waves, any electrons' heat and a film's interfaces are left out.", "known_error": "It usually reads low, and it failed its check on films. For about 55 bulk oxide glasses at room temperature, it gave a median 0.8 of the measured value, and 0.65 to 1.1 for eight in ten. About a quarter of those were measured as diffusivities, which we multiplied by our own heat capacities. For 19 oxide and nitride films the median was 0.8 too, but that range was 0.5 to 1.6, and it predicted the changes between one laboratory's films no better than assuming none. In–Zn and In–Ga–Zn oxides read 0.45 to 0.75, and no oxide of Hf or Zr could be checked. Other temperatures are nearly unchecked, and the cold values can be much lower still, as Si₃N₄'s was at 100 K.", "numerical_tests": "In tests on three to fourteen oxide cells each, other k-points, a higher cutoff or HSE06 moved the value at 300 K by under 2%. Twice the atoms moved Al₂O₃'s by 2%, and SiO₂'s by −1 ± 8%. VASP's force constants, with our own sum, agreed within 3% in two cells.", "cautions": ["Some of these results are doubtful; see the notes after them."], "at_300_k_w_per_m_k": 0.864, "its_standard_error_over_the_cells": 0.02, "by_cell_at_300_k_w_per_m_k": {"1": 0.791, "2": 0.924, "3": 0.82, "4": 0.878, "5": 0.904, "6": 0.867}, "thermal_diffusivity_at_300_k_mm2_per_s": 0.363, "by_temperature_w_per_m_k": {"100 K": 0.411, "150 K": 0.58, "200 K": 0.705, "250 K": 0.797, "300 K": 0.864, "400 K": 0.949, "500 K": 0.998, "600 K": 1.03}, "notes_on_the_results": {"cautions": ["In cells 2 and 5, some interpolated modes away from Γ are imaginary, and are left out."]}}, "minimum_thermal_conductivity": {"method": "Cahill and Pohl's formula, for comparison, with the speeds of sound from Voigt's averages of VASP's r²SCAN+rVV10 elastic constants. For those a learned potential proposed how the ions follow a strain.", "known_error": "For about 75 oxides and nitrides, the value at 300 K was a median 1.0 times the measured one, and 0.7 to 1.6 for eight in ten. Such cells' Young's moduli average about a fifth under the measured ones, so the speeds are probably a tenth low.", "longitudinal_and_transverse_speeds_km_per_s": [5.11, 2.69], "at_300_k_w_per_m_k": 0.95, "at_high_temperature_w_per_m_k": 1.1}, "thermodynamics": {"method": "Our harmonic sums over the same r²SCAN+rVV10 modes of our DFT code, at constant volume.", "known_error": "They weren't checked against measurements. They leave out anharmonicity, expansion, the glass transition and the configurational entropy.", "heat_capacity_j_per_g_k": {"100 K": 0.153, "150 K": 0.236, "200 K": 0.302, "250 K": 0.353, "300 K": 0.39, "400 K": 0.439, "500 K": 0.467, "600 K": 0.485}, "vibrational_entropy_at_300_k_j_per_k_and_mole_of_atoms": 18.6, "zero_point_energy_mev_per_atom": 72.6}, "vibrations": {"method": "Our sums over the same harmonic r²SCAN+rVV10 modes and Allen–Feldman diffusivities of our DFT code, with the cells pooled. A participation ratio is 1 where all atoms share a mode's energy equally.", "known_error": "They weren't checked against measurements. In four cells of various glasses, VASP's wavenumbers agreed within about 5 cm⁻¹ (root mean square). So small a cell describes the lowest band poorly, and overstates a localised mode's participation ratio.", "columns": ["per cent of the modes", "their mean diffusivity in mm²/s", "per cent of the conductivity at 300 K", "their mean participation ratio at Γ", "per cent of the infrared intensity at Γ, by the Born charges of every cell"], "by_wavenumber_per_cm": {"0 to 100": [7.7, 0.646, 18.4, 0.22, 0.8], "100 to 200": [16.6, 0.405, 24.2, 0.34, 4.6], "200 to 300": [17.1, 0.351, 20.0, 0.42, 13.8], "300 to 400": [14.6, 0.308, 13.5, 0.41, 20.0], "400 to 500": [13.3, 0.284, 9.8, 0.34, 18.4], "500 to 600": [11.0, 0.27, 6.4, 0.29, 17.9], "600 to 700": [7.8, 0.284, 3.9, 0.26, 12.1], "700 to 800": [5.9, 0.31, 2.6, 0.24, 6.8], "800 to 900": [4.2, 0.222, 1.0, 0.14, 3.9], "900 to 1000": [1.7, 0.117, 0.2, 0.07, 1.5], "1000 to 1100": [0.1, 0.038, 0.0, 0.03, 0.1]}}, "dielectric_response": {"method": "Perturbation theory in r²SCAN+rVV10 by our DFT code, on a shifted 2×2×2 mesh, with the ions' part from the harmonic modes at Γ. One soft mode can dominate that part in a cell, so these are medians over every cell.", "known_error": "These weren't themselves checked against measurements. In 356 oxide cells both constants were a median 2% above those of a method in VASP, whose static constant erred by about 25% against measured oxides. That one was 1.6 to 1.8 times too high for five of nine films with much La or Zr, and only 0.4 to 0.6 of the four highest measured constants, those of Nb₂O₅, SrTa₂O₆, LaLuO₃ and a bismuth borate.", "electronic_dielectric_constant": 4.28, "static_dielectric_constant": 20.1, "mean_born_charges_e": {"Al": 3.15, "O": -2.44, "Ta": 5.82, "Zr": 5.19}}, "run_times": ["r²SCAN+rVV10 relaxation, perturbation theory with a field and Allen–Feldman sums in our DFT code, 6 runs (99 to 102 atoms): 488 to 665 s each on 16 vCPUs (AMD EPYC)."]}